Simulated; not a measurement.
{"reaction": "Hf(NHMe)4 → HfH(NHMe)3 + HN=CH2", "what": "β-Hydride elimination from NHMe in tetrakis(methylamido)hafnium, in the gas", "ligands": {"NHMe": "methylamido"}, "about": "Each species is calculated as one uncharged molecule in vacuum, in its lowest form found, whatever its form in a real solid, liquid or vapour. Molecules are chosen to fill series, and some have never been made.", "series": ["β-Hydride elimination from NHMe in M(NHMe)4, in the gas", "β-Hydride elimination from X in HfX4, in the gas", "β-Hydride elimination from NHMe in Hf(NHMe)Z3, in the gas"], "method": {"program": "The DFT code, in Gaussian basis sets, with all electrons and scalar relativity (X2C).", "structures": "Shapes, conformers and spins were searched with the learned potential OrbMol-v2. The lowest few of each spin were then relaxed in PBE0-D3(BJ), which also gave the harmonic vibrations. That used x2c-TZVPPall on C and H, and the energies' basis on other atoms.", "energies": "Single points on those structures, each with a search for lower electronic states, in x2c-TZVPPall (quadruple zeta from K on) with added diffuse functions, and with no counterpoise correction. Open shells are unrestricted, and so is a singlet where that lowers it. Each species has the spin that is lowest in ωB97M-V, which is the main method. ωB97M(2) is a double hybrid.", "CCSD(T)": "On restricted Hartree–Fock orbitals, in x2c-TZVPPall, plus MP2's change on going to x2c-QZVPPall with added diffuse functions. Hf to Hg instead have cc-pwCVTZ-PP and cc-pwCVQZ-PP, with core potentials. The valence is correlated, with any shells just under it, and the rest is frozen. It isn't extrapolated to a complete basis.", "thermal_terms": "An ideal gas at 1 bar, of rigid rotors with PBE0-D3(BJ)'s unscaled harmonic vibrations. The entropy of modes under about 100 cm⁻¹ is damped by Grimme's formula. Only one conformer counts, so entropies and free energies of floppy molecules are rough. All the methods share these terms, and the spin–orbit shift.", "charges_and_bond_orders": "Intrinsic charges and spin populations come from the DFT code's own form of intrinsic atomic orbitals, and bond orders are Wiberg–Mayer indices in similar orbitals.", "spin_orbit_coupling": "Its shift is that of self-consistent two-component PBE0, in a triple-zeta basis with spin–orbit core potentials on heavy atoms. A light degenerate radical has its first-order lowering instead, and a free F, Cl or Br atom has its hydride's shift plus that lowering (an atom's from the DFT code's built-in PBE atom)."}, "check_against_measurements": "This kind of step is unchecked, as the check had no such case. On 16 measured enthalpies of reductive elimination (of H2, CH4, SiH4 or a halogen, mostly from groups 13 and 14), ωB97M-V is off by a mean of 11 kJ/mol (3.7%), and passes the marks that were set beforehand.", "check_of_the_search": "Of 139 random reactions that were searched again, with 2.5 times the effort and other random starts, 0 of 263 species and 2 of 32 saddles came out over 4 kJ/mol lower. The largest fall in a barrier was 41 kJ/mol (13%). The reaction enthalpies moved by a mean of 0.1 kJ/mol (0.04%). That leaves out 1 whose repeat hadn't ended.", "products_less_reactants": {"enthalpy_at_298_K_kJ_per_mol": {"ωB97M-V": 200.0, "PBE0-D3(BJ)": 213.0, "r²SCAN-D4": 209.7, "ωB97M(2)": 203.7, "CCSD(T)": 202.1}, "agreement": "The 5 values agree on its sign. They span 13 kJ/mol, or 6% of ωB97M-V's.", "its_parts_kJ_per_mol": {"ωB97M-V electronic energy": 218.1, "spin–orbit shift": -0.2, "PBE0-D3(BJ) zero-point energy": -18.6, "heating to 298 K": 0.6}, "PBE0-D3(BJ)_entropy_at_298_K_J_per_mol_K": 158, "ωB97M-V_Gibbs_energy_at_1_bar_kJ_per_mol": {"298 K": 153, "500 K": 120, "700 K": 87}, "D3(BJ)_dispersion's_part_of_PBE0's_value_kJ_per_mol": 9.8}, "barrier": {"path": "One step, in the reactant's spin, in which a hydrogen moves from the ligand's β carbon to the centre, through a four-membered ring. No other mechanism was searched, and one may be faster.", "search": "It's the lowest found in 40 tries with the learned potential OrbMol-v2, refined in PBE0-D3(BJ). It was followed downhill to both sides in PBE0-D3(BJ) too. ", "check_against_measurements": "This reaction counts as unchecked, as the check had too few cases like it. A check on 9 measured activation energies (of β-hydride elimination from alkyls of B, Al and Ga, and of the decay of SiH4, Si2H6 and GeH4) missed its marks, as only 5 gave a saddle in PBE0. With ωB97M-V added for such saddles, 9 of the same cases give one, and ωB97M-V is off by a mean of 10 kJ/mol (6.3%), and most on Si2H6, whose saddle lies under its products. Its changes between like molecules are 83% off, and too few are clear for a verdict.", "notes": ["In enthalpy the saddle lies below the separate products, so parting those takes more than this barrier."], "from_the_separate_reactants_to_the_saddle_without_tunnelling": {"enthalpy_at_298_K_kJ_per_mol": {"ωB97M-V": 167.1, "PBE0-D3(BJ)": 176.4, "r²SCAN-D4": 167.2, "ωB97M(2)": 168.6, "CCSD(T)": 169.1}, "agreement": "The 5 values agree on its sign. They span 9 kJ/mol, or 6% of ωB97M-V's.", "its_parts_kJ_per_mol": {"ωB97M-V electronic energy": 181.1, "spin–orbit shift": 0.2, "PBE0-D3(BJ) zero-point energy": -11.0, "heating to 298 K": -3.1}, "PBE0-D3(BJ)_entropy_at_298_K_J_per_mol_K": -26, "ωB97M-V_Gibbs_energy_at_1_bar_kJ_per_mol": {"298 K": 175, "500 K": 178, "700 K": 181}, "D3(BJ)_dispersion's_part_of_PBE0's_value_kJ_per_mol": -2.6}, "saddle_in_PBE0-D3(BJ)": {"imaginary_wavenumber_cm⁻¹": 74, "breaking": [{"bond": "C–H", "length_Å": 2.122, "order": 0.14}, {"bond": "Hf–N", "length_Å": 2.485, "order": 0.26}], "forming": [{"bond": "Hf–H", "length_Å": 1.921, "order": 0.6}], "moving_hydrogen's_intrinsic_charge_e": -0.35, "centre's_intrinsic_charge_e": 1.32, "atoms_Å": "Hf 0.000 0.000 0.000; C 0.009 0.738 3.103; N -0.674 0.446 1.863; H -0.173 1.762 3.450; H 1.087 0.634 2.968; H -0.286 0.060 3.914; H -1.676 0.558 1.955; C -1.226 2.362 -1.823; N -0.308 1.279 -1.554; H -1.796 2.212 -2.749; H -0.723 3.333 -1.905; H -1.947 2.444 -1.008; H 0.352 1.169 -2.317; C 2.817 -0.816 1.107; N 2.014 0.016 0.235; H 3.406 -0.228 1.821; H 2.173 -1.477 1.693; H 3.510 -1.461 0.554; H 2.600 0.631 -0.314; C -2.244 -1.644 -0.203; N -2.435 -0.379 -0.318; H -2.043 -2.058 0.781; H -0.149 -1.857 -0.467; H -2.397 -2.365 -1.007; H -2.661 -0.122 -1.275"}}, "rates": {"method": "Transition-state theory for this one path, with no tunnelling or recrossing. It's capped where the step or its reverse would outrun the collisions of hard spheres 5 Å across. It's the forward rate alone, in the high-pressure limit, so a small molecule at a reactor's pressure can be far slower, and a surface far faster. The rates aren't checked against measurements, and an error of 10 kJ/mol changes one 8-fold at 300 °C. The methods share their entropies, whose error can be tenfold too, and isn't in the spread.", "200 °C": {"log10_of_the_rate_per_s": {"ωB97M-V": -6.6, "PBE0-D3(BJ)": -7.6, "r²SCAN-D4": -6.6, "ωB97M(2)": -6.8, "CCSD(T)": -6.8}, "spread_across_methods_in_powers_of_ten": 1.0, "in_ωB97M-V": {"set_by": "the saddle", "ΔH_kJ_per_mol": 166, "log10_of_the_prefactor_of_exp(−ΔH/RT)_per_s": 11.7}}, "300 °C": {"log10_of_the_rate_per_s": {"ωB97M-V": -3.2, "PBE0-D3(BJ)": -4.1, "r²SCAN-D4": -3.3, "ωB97M(2)": -3.4, "CCSD(T)": -3.4}, "spread_across_methods_in_powers_of_ten": 0.8, "in_ωB97M-V": {"set_by": "the saddle", "ΔH_kJ_per_mol": 166, "log10_of_the_prefactor_of_exp(−ΔH/RT)_per_s": 11.9}}, "400 °C": {"log10_of_the_rate_per_s": {"ωB97M-V": -0.9, "PBE0-D3(BJ)": -1.6, "r²SCAN-D4": -0.9, "ωB97M(2)": -1.0, "CCSD(T)": -1.0}, "spread_across_methods_in_powers_of_ten": 0.7, "in_ωB97M-V": {"set_by": "the saddle", "ΔH_kJ_per_mol": 166, "log10_of_the_prefactor_of_exp(−ΔH/RT)_per_s": 12.0}}}, "species": [{"species": "Hf(NHMe)4", "name": "tetrakis(methylamido)hafnium", "formula": "C4H16HfN4", "spin": "singlet", "starts_relaxed": {"by the learned potential": 32, "by DFT, until clearly higher": 3}, "in_PBE0-D3(BJ)": {"bonds_to_the_centre": [{"ligand": "NHMe", "count": 4, "distances_Å": {"Hf–N": 2.037}, "bond_order": 0.99, "relaxed_force_constant_N_per_m": 299, "ligand's_intrinsic_charge_e": -0.36}], "angles_degrees": {"N–Hf–N": [107, 108, 109, 110, 111, 112]}, "centre's_charge_e": {"intrinsic": 1.42, "Bader": 2.48}, "dipole_moment_D": 0.38, "highest_filled_level_eV": -6.1, "orbital_gap_eV": 5.79, "zero_point_energy_kJ_per_mol": 559.6, "entropy_at_298_K_J_per_mol_K": 543, "strongest_harmonic_infrared_bands_[cm⁻¹,km/mol]": [[554, 151], [1114, 189], [1123, 156], [2991, 446], [3037, 159]], "atoms_Å": "Hf 0.000 0.000 0.000; C -0.789 -0.359 3.037; N -0.474 0.501 1.916; H -0.106 -0.215 3.883; H -0.708 -1.408 2.741; H -1.811 -0.217 3.408; H -0.566 1.476 2.171; C -1.762 2.128 -1.348; N -0.433 1.564 -1.218; H -2.163 2.042 -2.365; H -1.804 3.185 -1.061; H -2.460 1.599 -0.690; H 0.236 2.048 -1.800; C 2.709 -1.215 -1.021; N 1.993 -0.393 -0.066; H 3.200 -2.077 -0.552; H 2.014 -1.612 -1.765; H 3.478 -0.654 -1.566; H 2.610 -0.061 0.663; C -0.812 -3.000 -0.049; N -0.971 -1.680 -0.623; H -1.726 -3.373 0.428; H -0.036 -2.982 0.724; H -0.493 -3.745 -0.787; H -1.638 -1.690 -1.381"}}, {"species": "HfH(NHMe)3", "name": "hydridotris(methylamido)hafnium", "formula": "C3H13HfN3", "spin": "singlet", "starts_relaxed": {"by the learned potential": 32, "by DFT, until clearly higher": 3}, "in_PBE0-D3(BJ)": {"bonds_to_the_centre": [{"ligand": "H", "count": 1, "distances_Å": {"Hf–H": 1.867}, "bond_order": 0.78, "relaxed_force_constant_N_per_m": 152, "ligand's_intrinsic_charge_e": -0.39}, {"ligand": "NHMe", "count": 3, "distances_Å": {"Hf–N": 2.016}, "bond_order": 1.05, "relaxed_force_constant_N_per_m": 319, "ligand's_intrinsic_charge_e": -0.32}], "angles_degrees": {"H–Hf–N": [107], "N–Hf–N": [112]}, "centre's_charge_e": {"intrinsic": 1.33, "Bader": 2.38}, "dipole_moment_D": 2.29, "highest_filled_level_eV": -6.61, "orbital_gap_eV": 6.29, "zero_point_energy_kJ_per_mol": 435.8, "entropy_at_298_K_J_per_mol_K": 473, "strongest_harmonic_infrared_bands_[cm⁻¹,km/mol]": [[566, 114], [598, 194], [1105, 166], [1645, 321], [2997, 153]], "atoms_Å": "Hf 0.000 0.000 0.000; H -1.474 0.554 1.003; C -0.405 -2.959 0.504; N -0.331 -1.923 -0.509; H 0.382 -3.714 0.396; H -1.371 -3.475 0.507; H -0.289 -2.520 1.502; H -0.462 -2.297 -1.437; C -0.977 1.210 -2.594; N 0.096 1.197 -1.618; H -0.647 0.892 -3.590; H -1.773 0.520 -2.289; H -1.446 2.196 -2.690; H 0.835 1.839 -1.865; C 2.556 -0.763 1.744; N 1.624 0.188 1.178; H 2.529 -0.775 2.839; H 3.590 -0.567 1.437; H 2.309 -1.771 1.403; H 1.844 1.131 1.484"}}, {"species": "HN=CH2", "name": "methanimine", "formula": "CH3N", "smiles": "C=N", "spin": "singlet"}], "run_times": ["search over shapes, conformers and spins, with the learned potential OrbMol-v2, 3 runs (5 to 25 atoms): 16 to 329 s each on 4 vCPUs (AMD EPYC).", "PBE0-D3(BJ) relaxations and vibrations, in the DFT code (25 atoms): 703 s on 16 vCPUs (AMD EPYC).", "single points in four functionals, with PBE0's charges and bond orders, in the DFT code, 2 runs (25 atoms): 156 to 180 s each on 16 vCPUs (AMD EPYC).", "PBE0-D3(BJ) relaxations and vibrations, in the DFT code (20 atoms): 792 s on 8 vCPUs (AMD EPYC).", "single points in four functionals, with PBE0's charges and bond orders, in the DFT code (20 atoms): 204 s on 8 vCPUs (AMD EPYC).", "PBE0-D3(BJ) relaxations and vibrations, in the DFT code (5 atoms): 31 s on 4 vCPUs (AMD EPYC).", "single points in four functionals, with PBE0's charges and bond orders, in the DFT code (5 atoms): 21 s on 4 vCPUs (AMD EPYC).", "PBE0 single points without and with spin–orbit coupling, in the DFT code, 3 runs (20 to 25 atoms): 20 to 32 s each on 8 vCPUs (AMD EPYC).", "CCSD(T) in a triple-zeta basis, and MP2 in a quadruple-zeta one, in the DFT code, 2 runs (25 atoms): 33 to 34 s each on one H200.", "CCSD(T) in a triple-zeta basis, and MP2 in a quadruple-zeta one, in the DFT code (20 atoms): 362 s on 32 vCPUs (AMD EPYC).", "PBE0 single points without and with spin–orbit coupling, in the DFT code (5 atoms): 6 s on 4 vCPUs (AMD EPYC).", "CCSD(T) in a triple-zeta basis, and MP2 in a quadruple-zeta one, in the DFT code (5 atoms): 10 s on 4 vCPUs (AMD EPYC).", "search for the saddle point, with the learned potential OrbMol-v2 (25 atoms): 1,278 s on 4 vCPUs (AMD EPYC).", "PBE0-D3(BJ) saddle search and vibrations, in the DFT code (25 atoms): 669 s on 16 vCPUs (AMD EPYC)."]}